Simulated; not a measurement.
{"material": "amorphous SiO₂/largely crystalline HfO₂ with an oxide layer of 75% Sr and 25% Ge", "family": "dipole layers between amorphous silica and largely crystalline hafnia", "design": {"dopant": "Ge", "codopant": "Sr", "share": 75}, "added_cations_1e14_per_cm2": {"Ge": 1.81, "Sr": 5.44}, "method": "Learned potentials made this structure. NEP89 quenched the two films, and PET-MAD relaxed them, and then, with every mass set to 25 u, melted the middle of the stack at 5000 K, held it at 3200 K for 4.5 ps, cooled it to 1400 K in 9 ps and then to 100 K, and relaxed it. r²SCAN at 500 eV (PAW, Γ point, dipole correction) then relaxed it for up to 12 steps, towards 0.12 eV/Å. Atoms tagged 0 stayed where the potentials put them, and those tagged 2 moved as one body. The undoped stacks' and crystalline oxides' values were calculated beforehand in the DFT code, with the same PAW files. A threshold shift is the vacuum step of a blank, which is the same stack with a layer of HfO₂, less this stack's.", "check_against_measurements": "This method missed its check: for six elements, differences between mean shifts were 0.32 V off, where 0.25 was allowed and predicting no change gives 0.44. That supports a large change's direction, and not its size. The other quantities are unchecked. No measured shift was compared for Ge. Measured with Sr alone, in other stacks: the most negative of five caps of unknown dose (Kirsch et al., Applied Physics Letters, 2008), whose shifts were 0.25 to 0.6 V in size (Sivasubramani et al., VLSI Symposium 2007).", "limits": "There is no silicon channel, gate metal or fixed charge, and the layer was put at the interface by hand. The potentials have no explicit long-range electrostatics. PET-MAD's energies favour large dipoles more than r²SCAN's do, so it probably exaggerates differences between layers. The slab's free faces can set its gap. The melt's height is fixed by an assumed volume for each oxide, which the added thickness mostly repeats.", "note": "This is one small glass. Its step scatters from glass to glass by 0.6 to 1.2 V, depending on the layer, so only the mean of many is a prediction. A state's shares are as the DFT code divides it among the atoms, and another division would give other shares.", "zero_of_the_shifts": "The blank only adds HfO₂ to HfO₂, which should shift nothing, yet its vacuum step lies 0.26 ± 0.05 V from that of the stack with no layer, for an unknown cause. So the zero of these shifts is unsure by about that much, and those from the blank were mostly more negative than the measured ones.", "threshold_shift_of_all_cells_V": {"mean": -0.923, "standard_error": 0.083, "cells": 128, "mean_from_the_stack_with_no_layer": -0.659}, "r2SCAN": {"vacuum_step_hafnia_less_silica_eV": -0.271, "slab_gap_eV": 3.823, "highest_filled_state_shares": {"O": 0.95, "Si": 0.0, "Hf": 0.04, "Sr": 0.0, "Ge": 0.0}, "lowest_empty_state_shares": {"O": 0.65, "Si": 0.09, "Hf": 0.03, "Sr": 0.08, "Ge": 0.15}, "threshold_shift_V": -1.373, "largest_force_left_eV_per_angstrom": 0.094, "dopants": {"Ge": {"effective_coordination_number": 3.83, "oxygen_bond_angstrom": 1.758, "share_of_its_oxygens_on_Si": 0.5, "share_of_its_oxygens_on_Hf": 0.25}, "Sr": {"effective_coordination_number": 5.02, "oxygen_bond_angstrom": 2.513, "share_of_its_oxygens_on_Si": 0.56, "share_of_its_oxygens_on_Hf": 0.44}}, "Si_O_Si_bridges": 42, "oxygens_on_one_Si": 12, "O_O_bonds": 0}, "structure_from_the_learned_potentials": {"cell_angstrom": [10.5, 10.5, 29.0], "elements": "O O O O O O Si Si Si O O O Si O Si Si Si Si O O O O O Si O O O Si O O Si O O O Si O O O Si O O Si O O O O O Si Si O Si O O O O O Si O O Si O Si O Si Si Si O O Si O O O O Hf Hf O Hf Hf O O Hf O O O Hf O O O O O O O Hf O Hf O O O O O Hf Hf O O O Hf Hf Hf O Hf O Hf O O O Hf O Hf O O O O O Hf O O O O O Hf O O Hf O Hf O O O Hf O O Hf Hf O O O Sr Sr O O O O O O O O Sr Ge Sr Sr Sr Ge", "tags": "110011000000110100011000011101011011011011000001000010111000010101010111122221121222212121222121212221222112111121121212212111122212111111112212111111111111111111", "positions_angstrom": [[0.635, 5.967, 11.59], [3.828, 5.342, 10.704], [2.245, 6.961, 5.94], [9.739, 0.756, 5.153], [0.674, 1.316, 11.002], [7.206, 10.004, 10.007], [4.377, 3.445, 6.721], [8.325, 4.834, 6.501], [2.793, 5.748, 6.868], [3.972, 4.904, 6.089], [1.731, 2.239, 8.791], [9.006, 8.667, 5.481], [3.302, 2.676, 14.097], [4.208, 8.908, 17.851], [6.05, 4.673, 8.729], [10.219, 8.854, 13.604], [5.438, 9.182, 6.557], [8.047, 7.608, 6.278], [8.058, 1.578, 6.924], [2.044, 3.541, 11.189], [3.891, 7.92, 10.375], [2.16, 9.079, 7.69], [0.265, 2.458, 6.73], [9.608, 6.411, 8.512], [4.755, 3.789, 8.281], [6.763, 4.142, 10.04], [2.658, 5.693, 13.012], [0.855, 10.213, 11.161], [3.973, 8.956, 5.882], [8.857, 4.928, 12.278], [6.451, 1.424, 6.802], [6.787, 2.511, 16.081], [2.009, 3.451, 14.617], [10.213, 9.863, 7.36], [9.901, 5.063, 11.043], [10.277, 3.71, 10.245], [1.187, 9.284, 5.283], [5.648, 6.265, 9.162], [3.075, 4.54, 11.881], [9.506, 5.06, 7.614], [9.192, 6.13, 10.03], [1.192, 6.386, 13.074], [5.422, 9.258, 8.2], [1.712, 4.614, 7.34], [3.032, 2.526, 6.607], [6.487, 8.022, 6.151], [5.645, 2.652, 6.089], [4.106, 6.541, 9.596], [9.346, 2.083, 6.064], [3.34, 6.514, 8.181], [2.411, 8.58, 6.154], [6.914, 4.845, 7.348], [4.539, 3.022, 15.111], [8.411, 7.38, 7.887], [0.481, 9.458, 9.797], [10.25, 9.742, 12.235], [1.073, 2.669, 10.246], [0.404, 7.352, 8.284], [8.251, 6.157, 5.564], [1.647, 2.975, 7.362], [6.047, 0.08, 5.998], [3.876, 9.275, 11.302], [5.942, 1.275, 8.334], [5.215, 2.391, 16.459], [10.173, 9.781, 5.739], [5.871, 10.428, 9.291], [8.738, 3.546, 5.58], [4.659, 10.416, 10.446], [0.667, 8.96, 8.304], [4.54, 3.237, 17.662], [1.128, 7.956, 13.408], [4.006, 3.513, 12.746], [7.926, 5.117, 14.748], [2.102, 4.392, 22.314], [9.099, 4.386, 22.321], [0.35, 0.25, 22.023], [0.355, 6.975, 23.416], [7.418, 5.317, 19.32], [5.474, 4.537, 20.176], [7.353, 5.501, 22.036], [7.322, 8.619, 19.564], [7.353, 0.252, 22.03], [5.604, 5.831, 23.847], [0.334, 2.972, 21.832], [3.851, 1.722, 23.416], [9.048, 4.298, 20.262], [2.1, 0.582, 23.833], [6.63, 5.448, 17.367], [5.599, 3.02, 23.8], [1.971, 7.174, 19.479], [2.11, 8.275, 23.779], [3.869, 8.224, 21.827], [0.346, 1.723, 23.415], [3.25, 1.176, 19.348], [3.86, 6.977, 23.415], [9.571, 2.812, 16.658], [9.106, 8.272, 23.793], [7.575, 3.235, 18.562], [2.106, 5.835, 23.839], [2.094, 3.022, 23.782], [5.606, 9.637, 22.311], [10.448, 7.863, 19.811], [9.102, 0.577, 23.84], [3.855, 0.252, 22.021], [5.61, 8.273, 23.791], [7.6, 1.782, 19.866], [5.527, 7.165, 17.247], [5.605, 4.386, 22.323], [5.919, 6.956, 19.461], [3.967, 3.104, 19.582], [1.632, 9.655, 20.067], [4.928, 0.152, 18.771], [5.597, 0.577, 23.838], [5.59, 9.471, 20.251], [2.695, 4.615, 20.126], [7.349, 1.723, 23.423], [0.083, 8.438, 17.996], [9.101, 9.636, 22.314], [1.676, 0.038, 17.302], [9.108, 5.83, 23.844], [3.859, 2.973, 21.834], [8.617, 6.944, 19.707], [3.857, 5.499, 22.031], [2.079, 8.503, 17.779], [5.007, 7.061, 15.205], [2.291, 7.732, 16.07], [5.587, 1.814, 19.914], [9.093, 3.02, 23.798], [7.347, 2.97, 21.838], [2.104, 9.641, 22.307], [9.112, 9.414, 20.232], [0.352, 5.498, 22.03], [3.774, 6.336, 19.906], [7.081, 8.371, 17.559], [1.223, 0.823, 19.056], [9.148, 5.12, 17.818], [9.679, 1.546, 19.346], [9.024, 7.674, 13.417], [10.026, 3.44, 18.618], [1.402, 2.837, 18.515], [0.349, 8.223, 21.83], [7.358, 6.977, 23.422], [7.985, 4.081, 16.517], [7.359, 8.221, 21.832], [2.984, 1.122, 14.033], [4.989, 0.8, 16.754], [2.875, 5.388, 15.87], [6.385, 4.37, 12.312], [3.91, 6.131, 17.95], [6.425, 6.798, 12.617], [9.999, 9.816, 14.839], [2.367, 9.81, 11.543], [4.44, 8.811, 12.771], [7.146, 0.208, 18.687], [6.373, 9.278, 14.577], [0.237, 5.656, 14.188], [7.776, 10.293, 16.21], [9.039, 5.949, 13.777], [0.771, 1.47, 15.453], [7.296, 7.797, 10.477], [3.766, 9.683, 15.17], [5.745, 7.897, 13.768]]}, "structure_after_r2SCAN": {"cell_angstrom": [10.5, 10.5, 29.0], "elements": "O O O O O O Si Si Si O O O Si O Si Si Si Si O O O O O Si O O O Si O O Si O O O Si O O O Si O O Si O O O O O Si Si O Si O O O O O Si O O Si O Si O Si Si Si O O Si O O O O Hf Hf O Hf Hf O O Hf O O O Hf O O O O O O O Hf O Hf O O O O O Hf Hf O O O Hf Hf Hf O Hf O Hf O O O Hf O Hf O O O O O Hf O O O O O Hf O O Hf O Hf O O O Hf O O Hf Hf O O O Sr Sr O O O O O O O O Sr Ge Sr Sr Sr Ge", "tags": "110011000000110100011000011101011011011011000001000010111000010101010111122221121222212121222121212221222112111121121212212111122212111111112212111111111111111111", "positions_angstrom": [[0.828, 5.965, 11.521], [3.826, 5.295, 10.577], [2.245, 6.961, 5.94], [9.739, 0.756, 5.153], [0.741, 1.285, 11.021], [7.276, 10.0, 9.937], [4.377, 3.445, 6.721], [8.325, 4.834, 6.501], [2.793, 5.748, 6.868], [3.972, 4.904, 6.089], [1.731, 2.239, 8.791], [9.006, 8.667, 5.481], [3.683, 2.525, 13.918], [4.693, 8.758, 17.654], [6.05, 4.673, 8.729], [10.451, 8.762, 13.593], [5.438, 9.182, 6.557], [8.047, 7.608, 6.278], [8.058, 1.578, 6.924], [2.139, 3.449, 11.24], [3.941, 7.912, 10.335], [2.16, 9.079, 7.69], [0.265, 2.458, 6.73], [9.608, 6.411, 8.512], [4.755, 3.789, 8.281], [6.785, 4.162, 10.03], [2.873, 5.605, 12.954], [0.944, 10.181, 11.158], [3.973, 8.956, 5.882], [9.083, 4.866, 12.258], [6.451, 1.424, 6.802], [7.255, 2.334, 15.873], [2.456, 3.314, 14.564], [10.213, 9.863, 7.36], [10.072, 5.077, 11.009], [10.404, 3.726, 10.192], [1.187, 9.284, 5.283], [5.665, 6.271, 9.098], [3.241, 4.457, 11.811], [9.506, 5.06, 7.614], [9.274, 6.134, 10.044], [1.422, 6.318, 13.021], [5.422, 9.258, 8.2], [1.712, 4.614, 7.34], [3.032, 2.526, 6.607], [6.487, 8.022, 6.151], [5.645, 2.652, 6.089], [4.134, 6.535, 9.569], [9.346, 2.083, 6.064], [3.34, 6.514, 8.181], [2.411, 8.58, 6.154], [6.914, 4.845, 7.348], [5.053, 2.761, 14.79], [8.411, 7.38, 7.887], [0.514, 9.474, 9.786], [10.372, 9.661, 12.234], [1.147, 2.64, 10.27], [0.404, 7.352, 8.284], [8.251, 6.157, 5.564], [1.647, 2.975, 7.362], [6.047, 0.08, 5.998], [3.969, 9.235, 11.303], [5.942, 1.275, 8.334], [5.676, 2.228, 16.215], [10.173, 9.781, 5.739], [5.914, 10.424, 9.283], [8.738, 3.546, 5.58], [4.75, 10.395, 10.468], [0.667, 8.96, 8.304], [4.974, 3.114, 17.37], [1.349, 7.885, 13.351], [4.258, 3.439, 12.564], [8.149, 5.001, 14.657], [2.614, 4.205, 22.091], [9.611, 4.199, 22.097], [0.862, 0.064, 21.799], [0.867, 6.789, 23.192], [7.905, 5.156, 19.155], [5.961, 4.384, 19.956], [7.865, 5.314, 21.812], [7.823, 8.461, 19.339], [7.865, 0.065, 21.806], [6.116, 5.645, 23.623], [0.846, 2.786, 21.608], [4.363, 1.536, 23.192], [9.543, 4.116, 20.049], [2.612, 0.396, 23.609], [7.097, 5.288, 17.237], [6.111, 2.833, 23.576], [2.465, 7.002, 19.3], [2.622, 8.089, 23.555], [4.381, 8.038, 21.604], [0.858, 1.537, 23.191], [3.735, 1.045, 19.143], [4.372, 6.791, 23.191], [10.017, 2.663, 16.458], [9.618, 8.086, 23.569], [8.071, 3.069, 18.365], [2.618, 5.649, 23.615], [2.606, 2.835, 23.558], [6.118, 9.45, 22.087], [10.932, 7.667, 19.603], [9.614, 0.391, 23.617], [4.367, 0.065, 21.797], [6.122, 8.087, 23.567], [8.106, 1.607, 19.667], [6.001, 7.001, 17.086], [6.117, 4.2, 22.1], [6.402, 6.815, 19.281], [4.47, 2.964, 19.34], [2.151, 9.485, 19.833], [5.408, -0.002, 18.587], [6.109, 0.39, 23.615], [6.09, 9.315, 20.036], [3.185, 4.438, 19.915], [7.861, 1.537, 23.199], [0.575, 8.229, 17.792], [9.613, 9.45, 22.09], [2.178, -0.138, 17.108], [9.62, 5.643, 23.621], [4.371, 2.786, 21.611], [9.097, 6.777, 19.488], [4.369, 5.313, 21.807], [2.562, 8.327, 17.605], [5.391, 6.842, 15.071], [2.734, 7.584, 15.878], [6.089, 1.684, 19.656], [9.605, 2.834, 23.575], [7.859, 2.784, 21.614], [2.616, 9.455, 22.084], [9.623, 9.24, 20.004], [0.864, 5.311, 21.806], [4.276, 6.186, 19.742], [7.563, 8.203, 17.341], [1.72, 0.659, 18.857], [9.645, 4.961, 17.617], [10.182, 1.378, 19.123], [9.24, 7.6, 13.481], [10.514, 3.276, 18.402], [1.878, 2.664, 18.232], [0.861, 8.036, 21.606], [7.87, 6.791, 23.198], [8.42, 3.912, 16.381], [7.871, 8.035, 21.609], [3.316, 0.986, 13.793], [5.451, 0.652, 16.566], [3.304, 5.253, 15.758], [6.658, 4.185, 12.38], [4.385, 5.976, 17.79], [6.622, 6.671, 12.459], [10.312, 9.738, 14.824], [2.457, 9.775, 11.515], [4.613, 8.694, 12.701], [7.631, 0.042, 18.484], [6.634, 9.15, 14.399], [0.487, 5.542, 14.115], [8.112, 10.19, 16.003], [9.287, 5.872, 13.758], [1.175, 1.338, 15.344], [7.298, 7.761, 10.375], [4.122, 9.612, 15.066], [5.989, 7.75, 13.646]]}, "run_times": ["melt and quench of 2 cells with the learned potential PET-MAD, 64 runs (162 atoms): 2,434 to 6,188 s each on 4 vCPUs (AMD EPYC, Intel Xeon).", "r²SCAN relaxation, 128 runs (162 atoms): 106 to 1,242 s each on 16 vCPUs (AMD EPYC, Intel Xeon).", "HSE06 single point, 4 runs (162 atoms): 413 to 866 s each on 16 vCPUs (AMD EPYC, Intel Xeon)."]}